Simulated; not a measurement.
{"material": "amorphous Hf₉₃Ge₇ oxide", "nominal_atomic_percent": {"Ge": 2.33, "Hf": 31.0, "O": 66.67}, "how_its_cells_were_made": "The learned potential PET-MAD-S 1.6 cooled 6 melts of about 100 atoms (starting temperature 4200 to 4500 K) at 92 to 99 K/ps, with its pressure corrected to DFT's, to 45% of their starting temperature, and then to 300 K in a few ps. VASP, in r²SCAN+rVV10 without spin, then relaxed each glass's atoms and volume at 0 K. Springs kept the hot anions from pairing. So fast a quench leaves more disorder than a real glass has, and the composition may really crystallise or unmix.", "cells": 6, "density": {"method": "The volume that VASP's r²SCAN+rVV10 gave after the learned potential's quench.", "known_error": "It was 4% from the measured density (root mean square) in 45 oxide glasses and dense films.", "g_per_cm3": 9.0}, "thermal_conductivity": {"method": "Calculated by the harmonic theory of Allen and Feldman, in r²SCAN+rVV10 without spin, by our plane-wave PAW DFT code. That relaxed each cell's atoms again at its volume, to 0.003 eV/Å, and found its force constants by perturbation theory, at 500 eV and Γ. They were interpolated to 4×4×4 wavevectors, with the long-ranged forces of the Born charges. A mode's diffusivity sums its couplings to the others by the heat flux, and we gave that sum's delta function a Gaussian's standard deviation of 1.1 to 1.2 meV, which is four spacings of the lower half of the modes. The modes have Bose–Einstein statistics, and the structure is frozen at every temperature. Anharmonicity, the long free paths of sound waves, any electrons' heat and a film's interfaces are left out.", "known_error": "It usually reads low, and it failed its check on films. For about 55 bulk oxide glasses at room temperature, it gave a median 0.8 of the measured value, and 0.65 to 1.1 for eight in ten. About a quarter of those were measured as diffusivities, which we multiplied by our own heat capacities. For 19 oxide and nitride films the median was 0.8 too, but that range was 0.5 to 1.6, and it predicted the changes between one laboratory's films no better than assuming none. In–Zn and In–Ga–Zn oxides read 0.45 to 0.75, and no oxide of Hf or Zr could be checked. Other temperatures are nearly unchecked, and the cold values can be much lower still, as Si₃N₄'s was at 100 K.", "numerical_tests": "In tests on three to fourteen oxide cells each, other k-points, a higher cutoff or HSE06 moved the value at 300 K by under 2%. Twice the atoms moved Al₂O₃'s by 2%, and SiO₂'s by −1 ± 8%. VASP's force constants, with our own sum, agreed within 3% in two cells.", "cautions": ["Some of these results are doubtful; see the notes after them."], "at_300_k_w_per_m_k": 0.813, "its_standard_error_over_the_cells": 0.02, "by_cell_at_300_k_w_per_m_k": {"1": 0.822, "2": 0.755, "3": 0.869, "4": 0.82, "5": 0.832, "6": 0.781}, "thermal_diffusivity_at_300_k_mm2_per_s": 0.325, "by_temperature_w_per_m_k": {"100 K": 0.404, "150 K": 0.554, "200 K": 0.668, "250 K": 0.752, "300 K": 0.813, "400 K": 0.89, "500 K": 0.933, "600 K": 0.959}, "notes_on_the_results": {"cautions": ["In cell 1, some interpolated modes away from Γ are imaginary, and are left out."]}}, "minimum_thermal_conductivity": {"method": "Cahill and Pohl's formula, for comparison, with the speeds of sound from Voigt's averages of VASP's r²SCAN+rVV10 elastic constants. For those a learned potential proposed how the ions follow a strain.", "known_error": "For about 75 oxides and nitrides, the value at 300 K was a median 1.0 times the measured one, and 0.7 to 1.6 for eight in ten. Such cells' Young's moduli average about a fifth under the measured ones, so the speeds are probably a tenth low.", "longitudinal_and_transverse_speeds_km_per_s": [4.53, 2.38], "at_300_k_w_per_m_k": 0.87, "at_high_temperature_w_per_m_k": 0.96}, "thermodynamics": {"method": "Our harmonic sums over the same r²SCAN+rVV10 modes of our DFT code, at constant volume.", "known_error": "They weren't checked against measurements. They leave out anharmonicity, expansion, the glass transition and the configurational entropy.", "heat_capacity_j_per_g_k": {"100 K": 0.118, "150 K": 0.175, "200 K": 0.219, "250 K": 0.253, "300 K": 0.278, "400 K": 0.31, "500 K": 0.328, "600 K": 0.339}, "vibrational_entropy_at_300_k_j_per_k_and_mole_of_atoms": 20.3, "zero_point_energy_mev_per_atom": 68.2}, "vibrations": {"method": "Our sums over the same harmonic r²SCAN+rVV10 modes and Allen–Feldman diffusivities of our DFT code, with the cells pooled. A participation ratio is 1 where all atoms share a mode's energy equally.", "known_error": "They weren't checked against measurements. In four cells of various glasses, VASP's wavenumbers agreed within about 5 cm⁻¹ (root mean square). So small a cell describes the lowest band poorly, and overstates a localised mode's participation ratio.", "columns": ["per cent of the modes", "their mean diffusivity in mm²/s", "per cent of the conductivity at 300 K", "their mean participation ratio at Γ", "per cent of the infrared intensity at Γ, by the Born charges of every cell"], "by_wavenumber_per_cm": {"0 to 50": [2.1, 0.743, 6.2, 0.18, 0.2], "50 to 100": [8.2, 0.458, 15.2, 0.24, 0.7], "100 to 150": [10.0, 0.38, 15.0, 0.27, 1.4], "150 to 200": [9.3, 0.33, 11.8, 0.34, 3.1], "200 to 250": [8.1, 0.252, 7.5, 0.36, 5.6], "250 to 300": [7.0, 0.261, 6.4, 0.34, 10.6], "300 to 350": [6.3, 0.276, 5.8, 0.32, 12.7], "350 to 400": [6.5, 0.298, 6.0, 0.31, 14.8], "400 to 450": [6.9, 0.301, 6.1, 0.32, 12.1], "450 to 500": [6.8, 0.283, 5.2, 0.31, 10.0], "500 to 550": [6.4, 0.266, 4.2, 0.29, 7.9], "550 to 600": [5.3, 0.267, 3.2, 0.26, 7.2], "600 to 650": [4.2, 0.284, 2.4, 0.25, 4.3], "650 to 700": [3.4, 0.32, 2.0, 0.26, 2.6], "700 to 750": [3.3, 0.287, 1.5, 0.23, 2.3], "750 to 800": [3.0, 0.196, 0.8, 0.17, 2.1], "800 to 850": [2.1, 0.103, 0.3, 0.09, 1.6], "850 to 900": [0.8, 0.07, 0.1, 0.05, 0.6], "900 to 950": [0.3, 0.037, 0.0, 0.02, 0.5]}}, "dielectric_response": {"method": "Perturbation theory in r²SCAN+rVV10 by our DFT code, on a shifted 2×2×2 mesh, with the ions' part from the harmonic modes at Γ. One soft mode can dominate that part in a cell, so these are medians over every cell.", "known_error": "These weren't themselves checked against measurements. In 356 oxide cells both constants were a median 2% above those of a method in VASP, whose static constant erred by about 25% against measured oxides. That one was 1.6 to 1.8 times too high for five of nine films with much La or Zr, and only 0.4 to 0.6 of the four highest measured constants, those of Nb₂O₅, SrTa₂O₆, LaLuO₃ and a bismuth borate.", "electronic_dielectric_constant": 4.27, "static_dielectric_constant": 19.5, "mean_born_charges_e": {"Ge": 3.79, "Hf": 4.98, "O": -2.45}}, "run_times": ["r²SCAN+rVV10 relaxation, perturbation theory with a field and Allen–Feldman sums in our DFT code, 6 runs (99 to 102 atoms): 789 to 941 s each on 16 vCPUs (AMD EPYC)."]}